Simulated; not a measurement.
{"formula": "Co10GeB3", "space_group": "Fm-3m", "property": "plasma frequency and Fermi velocity", "method": {"name": "r²SCAN", "program": "The DFT code and BoltzTraP2 26.3.1", "known_error": "In our tests on 28 metals, its plasma frequencies missed the measured ones by 13% in the median and were mostly too high, most of all in the magnets Fe and FeSn, at 1.7 and 2.6 times the measured."}, "notes": ["BoltzTraP2 interpolated the bands from 1240 irreducible k-points. The sums over the Fermi surface are at 300 K, without spin–orbit coupling. The plasma frequency is Drude's, unscreened. All electrons are taken to have one mean free path λ, which isn't calculated. Correlations that make electrons heavier are left out.", "These are the figures of the magnetic order that is given, and can change much with that order.", "The remaining notes are on the crystal's structure and ground state.", "r²SCAN puts the magnetic metals Cr, Fe and Co too low in energy beside many of their compounds, so one that has been made can seem unstable, most of all where that element is among its competing phases.", "r²SCAN can give a metal moments that are too large, or that the real one lacks, and can choose the wrong order."], "structure": {"cell": {"a": 10.333}, "sites": [["Co", "32f", 0.3803, 0.3803, 0.3803], ["Co", "48h", 0, 0.1675, 0.1675], ["Ge", "8c", 0.25, 0.25, 0.25], ["B", "24e", 0.2796, 0, 0]], "relaxed_in": "r²SCAN", "starting_structure": "a calculated one from the Alexandria database"}, "values": {"plasma_frequency_eV": 2.17, "rms_fermi_velocity_1e5_m_per_s": 1.24, "resistivity_times_mean_free_path_1e-16_ohm_m2": 20.4, "spin_polarisation_of_current_percent": 70}, "ground_state": {"method": "r²SCAN", "program": "dft", "energy_above_hull_meV_per_atom": 61, "magnetic_order": "ferromagnetic"}, "notes_on_the_results": {"notes": ["The mean plasma frequency is 2.00 eV for the majority spin and 0.84 eV for the minority spin, which add in squares. In these sums the two spins have 0.15 and 1.01 states per eV and atom, with root-mean-square velocities of 3.17 and 0.52 × 10⁵ m/s. With one relaxation time, the current's spin polarisation is 70%, in favour of the majority spin."]}, "run_times": {"this_property": ["r²SCAN single point with band energies, 24 runs (28 atoms, 7×7×7 k-mesh, spin-polarised): from 26 s (bands at 20 k-points) to 1.8 min (bands at 160 k-points) on 16 vCPUs (AMD EPYC), summing to 31 min.", "BoltzTraP2, band interpolation and Boltzmann transport, 6 runs (28 atoms, 30 bands): from 8 s (35 irreducible k-points) to 41 s (1,240 irreducible k-points) on 4 vCPUs (AMD EPYC), summing to 99 s.", "Together these used 8.4 vCPU-hours."]}}